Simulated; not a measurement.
{"film": "Rh", "face": "Rh(211)", "precursor": "Rh(acac)(CO)2", "co_reactants": ["O3"], "abbreviations": {"Hacac": "acetylacetone (enol), C5H8O2", "acac": "acetylacetonate, C5H7O2"}, "about": "A calculated cycle of thermal atomic layer deposition (ALD), in growth on one face of the film itself, so it says nothing of nucleation on another material. Its values are calculated, and use a measurement only where they say so. The precursor and the process may never have been tried, and volatility wasn't calculated. * marks an adsorbed species, (g) a gas and (s) a solid. Formulas show which atoms are joined, and no multiple bonds.", "caveat": "In rev-vdW-DF2's tests of this slab with Cl, CO and an adatom, a finer k-mesh than the energies' moved an energy of adsorption by up to 0.02 eV (1.3%), a wider cell (where the site was the same) by 0.006 eV (0.4%), and more held layers by 0.03 eV (1.7%), where the percentages are of those energies' mean size. The clean slab has no moment in rev-vdW-DF2, but r²SCAN+rVV10 has a magnetic state that is 2 meV an atom lower, which isn't used.", "series": ["Thermal ALD on Rh(211) with O3, in which the metal's precursor changes", "Thermal ALD on Rh(211) from Rh(acac)(CO)2, in which the co-reactant changes", "Thermal ALD from Rh(acac)(CO)2 and O3, in which the film or its face changes"], "conditions": "Rh(acac)(CO)2 at 10 Pa for 2 s, then O3 at 100 Pa for 10 s, each followed by 5 s in vacuum.", "method": {"slab": "The slab was cut from the crystal at rev-vdW-DF2's lattice (a = 3.811 Å), and is 8.4 Å thick, with its lowest 50% of atoms held. It has (111) terraces three atoms wide, between (100) steps.", "dft": "Plane-wave PAW DFT in our DFT code. Each adsorbed fragment and each step was calculated alone on a slab about 11 to 14 Å wide. Learned potentials proposed poses and paths, and rev-vdW-DF2 gave the structures and the adsorbates' harmonic vibrations. r²SCAN+rVV10, optB88-vdW and RPBE are single points on those. optB88-vdW is close kin to rev-vdW-DF2, so their agreement shows little. RPBE has no dispersion, and can leave a molecule unbound on those structures, which acts as a false barrier to its landing, so its kinetics means little for bulky precursors.", "network": "The steps were listed by rule: the loss of each ligand, the scissions of small fragments, chosen transfers of H and of ligands, and the ways to volatile products. A step outside that list may be faster. A metal complex or silane that any of our cycles doses is taken only in the pose in which it lands, even where a step makes it on the face. Some have a form that is lower by 0.2 to about 2 eV, so such a step can be far too slow. A larger ligand breaks down only by the one or two routes that a rough search with the learned potential PET-MAD found easiest, and takes H in one order. That choice matters: for one Ru precursor, adding other cycles' carbon fragments cut the growth 7 to 600 times, and the precursor's own deposition thousands of times.", "rates": "Harmonic transition-state theory, on the adsorbates' own modes less a saddle's lowest, with those under 50 cm⁻¹ raised to that, and ideal gases with their full entropy. There's no tunnelling, and equivalent paths count once. Diffusion and a molecule's landing in its adsorbed state are assumed to have no barrier. An atom joins or leaves a solid, with no barrier, as a bare adatom. On a flat face a lone one usually lies well above the solid, so the last ligand may leave more easily at a real step or island. A metal atom can also do so with one of the face's O, as at a kink, and in a further run with one halogen. Either can give etching, which may or may not be real. Where DFT's layers of a compound film's own elements, or of Al or Zn, gather into islands, atoms also pass straight between those and the solids, which can speed etching as well as growth, though a step's values are a lone adatom's. Other atoms first have to leave theirs.", "simulation": "Our own mean-field rate equations, with 15 sites a nm² and nothing fitted to measurements, ran from the clean face for up to 100 cycles. Residues can go on building up for thousands, so even a growth that isn't marked as still changing may later fall, or stop. By-products never return, one with a metal, Si or B but no C or H leaves no faster than its vapour pressure in that functional allows (where it isn't also a reactant, and the calculated solids and 100 Pa of O2 can make it up; RPBE's is often many powers of ten above the others', and can give false etching), and the face keeps its structure. In a cycle, residues stay on top and block the face, and a solid that their chemical potentials favour is only noted. The precursor was also run by itself, on the steps that all its cycles on this face share, and once more with its metal's carbides, nitrides, oxides and phosphides free to grow and one atomic layer of the film within reach. Any carbon of its own can also become graphite, with no barrier, in a third such run, and in no other. In those three its own O, and its N except on a nitride, are crowded as its other fragments are. No other solid has a surface of its own, so the model can miss the growth of an oxide that ends a real window. The cycles ended sooner only where they repeated exactly, or were very slow to integrate. Any others are marked as still changing if their deposit varied by over 5% plus 0.005 atoms a nm² in the last 30, unless they swing. A swing's mean can depend on the time steps. Bare foreign adatoms that are under 1e-20 a site name no solid, unless the face also holds islands of them, or bare carbon chains.", "crowding": "A fragment's binding weakens as in DFT's layers of it, or of one with the same two or more atoms other than H, and steeply beyond the densest, which a small cell can make too sharp for a large ligand. Any other, and NH3, is raised by the layer's spreading pressure times its van der Waals footprint, and if it's volatile by at most its binding. Any attraction in DFT's layers is left out, unless single atoms gather into islands. A gas with a calculated vapour pressure counts as volatile above 1e-4 Pa, a sharp switch that can itself start or stop the growth. Only this cycle's own layers lend their curves, so another cycle on this face may crowd the same fragment differently. A molecule that may lie on top of the layer takes almost no room, so one that evaporates slowly can pile up past a layer. A metal complex's saddle is raised as its reactants are, and any other by the mean of its two sides. There are no hydrogen bonds between unlike species, so NH3 and H2O are hindered too much. In 5678 of our rev-vdW-DF2 calculations of a fragment or a saddle in a layer of another, made after this rule was chosen, the mean rise was 0.52 eV, and 0.80 eV by this rule, whose mean error was 0.50 eV (77% of the rises' mean size). 40% of those layers were of O, CO, Cl or F, and 75% on pure metals. A full layer can jam, since a step's products need their whole size in it, which can give a false lack of growth. Growth can be very sensitive to those sizes: making one residue 7% smaller cut one cycle's a hundredfold, and giving fragments that differ only in H their own sizes, in place of one, moved some onsets by over 200 K, in several functionals alike. The model also assumes that H crowds only H, that bare metal atoms crowd only each other, that a co-reactant's own O, N, halogen, Si, B, Al or Zn species crowd only each other (but for O beside a halide or oxide precursor), and that all the rest crowd each other. In DFT's layers those groups do crowd each other. The assumption stands in for a real layer's defects and for reactions on top of it, so the groups' amounts can add up to more than a real face holds. One further run has a single group. Where a layer was calculated in two cells, and its lone fragment binds more strongly in the wider one than in the narrower, that gain is left out, as is any smaller repulsion."}, "checks_against_measurements": ["This model missed our pass mark against published processes (70% of each outcome right, and temperatures within 50 K, better than guessing their median and 75% in order). So did an earlier version, whose cases guided its changes. It ran at its own doses, on flat faces, and is fitted to no case, but wasn't built blind to any. Growth counted, self-limited or not, at any temperature that the paper tried, unless one foreign solid stayed favoured. The figures are rev-vdW-DF2's. Its new cases are too few for a pass. Of 6 processes that grew the metal, it grew it in 3, but all of those are just old cases with one more dose. In 6 that grew an oxide or a nitride, it grew no metal, but nothing else either. For 7 precursors, its temperatures of decomposition were a mean 219 K from the published ones (42% of the absolute temperature; +162 K with its sign), or 120 K (23%; +40 K) if their carbon can become graphite, against 85 K for guessing their median. Many of the published ones are only upper bounds, and one is disputed. On the old cases, which are no test of the changes, it grew the metal in 19 of the 24 that did (RPBE in 4, and rev-vdW-DF2 in 2 if every adsorbate crowds every other), and wrongly in 3 of the 11 that didn't. It was off by 78 K (16%; +58 K) in 18 lowest reported temperatures of growth, against 47 K for guessing, and by 267 K (50%; +255 K) in 8 of decomposition, or 126 K (24%; +37 K) with graphite, against 86 K. Temperatures outside 50 to 650 °C count as those ends, and without graphite 9 of the 15 precursors didn't decompose below 650 °C. Most of the processes that grew the metal burn the ligands of Ru, Rh or Ir, and none confirms the model's growth from a chloride, or of a silicide or an aluminide.", "Against the tabulated enthalpies of 26 whole reactions of 12 precursors (halides, carbonyls and RuO₄), for each molecule of precursor, the mean absolute error was 1.57 eV (47% of the mean size) in rev-vdW-DF2, 1.59 (47%) in r²SCAN+rVV10, 1.94 (57%) in optB88-vdW and 1.76 (52%) in RPBE. Every one was too far uphill in every method, so the methods' spread doesn't show this error. VASP repeated three of them in all but RPBE, and was a further 0.05 to 0.36 eV uphill (2% to 13% of the error). In rev-vdW-DF2, 93 differences between them of over 0.3 eV (5.1 on average) were 15% off, and 95% had the right sign. So rev-vdW-DF2 missed our pass mark (0.5 eV and 15%). For 3 that burn two precursors' ligands, the mean absolute error was 5.53 eV (8.9% of the mean size) in rev-vdW-DF2, 4.46 (7.1%) in r²SCAN+rVV10, 5.67 (9.1%) in optB88-vdW and 4.88 (7.8%) in RPBE. So rev-vdW-DF2 missed our pass mark (the same).", "Against 15 barriers of small molecules on Ru, Rh, Ir and NiAl, derived from measurements (three are those of functionals that match molecular beams, one of them RPBE), the mean absolute error was 0.41 eV (46% of the mean size) in rev-vdW-DF2, 0.50 (55%) in r²SCAN+rVV10, 0.35 (39%) in optB88-vdW and 0.16 (18%) in RPBE. On average rev-vdW-DF2 put the 7 from the gas 0.56 eV (77%) too low, the 5 splittings on the surface 0.29 eV (31%) too low and the 3 recombinations 0.28 eV (22%) too high. In rev-vdW-DF2, 29 differences between them of over 0.2 eV (0.87 on average) were 58% off, and 86% had the right sign. So rev-vdW-DF2 missed our pass mark (0.2 eV and 25%, with differences under 50% off and 85% right in sign). RPBE met it. Trends between faces are barely tested. No measured case had a halogen, a precursor or a large ligand, or was on Mo or a silicide.", "Against 9 binding energies of H, O and small molecules on Ru, Rh and Ir, derived from measurements, the mean absolute error was 0.33 eV (29% of the mean size) in rev-vdW-DF2, 0.49 (43%) in r²SCAN+rVV10, 0.33 (29%) in optB88-vdW and 0.29 (25%) in RPBE. In rev-vdW-DF2, all of them were too strong. RPBE's error is mostly that of NH₃ and two alkanes, which it binds too weakly or not at all. In rev-vdW-DF2, 7 differences between them of over 0.2 eV (0.61 on average) were 25% off, and 100% had the right sign. So rev-vdW-DF2 missed our pass mark (0.2 eV and 25%, with differences under 50% off and 85% right in sign). Trends between faces are barely tested. No measured case had a halogen, a precursor or a large ligand, or was on Mo or a compound."], "this_network": {"fragments": 72, "steps": {"with a saddle": 133, "with no saddle on their lowest proposed path": 2, "with an estimated top": 1}, "layers": 11}, "how_steps_are_given": "Each functional's list is the reaction energy and the barrier (electronic, in eV), and log10 of the rate constant per second at 200, 300 and 400 °C. All are for the bare face, and count from reactants that lie apart, so crowding changes them. A rate is the constant times each reactant's coverage, and a landing's is for one site at its dose's pressure. The bonds and the prefactor are rev-vdW-DF2's, and the prefactor goes with the electronic barrier at 300 °C. The lists of fastest steps rank only scissions, chosen transfers and desorption, and not additions or most other reverse steps, which may be faster.", "cycle": {"simulation": "rev-vdW-DF2's at 250 °C", "outcome": "self-limited growth", "its last cycle's balance for each Rh atom, to two figures, without traces but with side reactions, which an endless supply of gas can make huge": "Rh(acac)(CO)2(g) + 12000 O3(g) → Rh(s) + 3.8 CO2(g) + 3.2 CO(g) + H2(g) + 18000 O2(g) + 2.5 H2O(g)", "route": "One closed route along that cycle's net flows, for one unit of Rh. Others run beside it, so its net reaction needn't be the balance.", "net": {"reaction": "Rh(acac)(CO)2(g) + 27/2 O3(g) → Rh(s) + 7 CO2(g) + 27/2 O2(g) + 7/2 H2O(g)", "electronic energy, and free energy at 200, 300 and 400 °C with each gas at 1 bar, in eV": {"rev-vdW-DF2": [-46.31, -52.42, -53.73, -55.01], "r²SCAN+rVV10": [-52.6, -58.71, -60.03, -61.31], "optB88-vdW": [-46.86, -52.97, -54.28, -55.56], "RPBE": [-48.12, -54.23, -55.54, -56.83]}, "agreement": "The functionals agree on the sign at 300 °C, where they differ by up to 6.30 eV, or 11% of its mean size.", "by_other_methods": {"about": "Enthalpy at 298 K, partly from measurement. The gases and the solid's free atoms are in each method, in Gaussians, with rev-vdW-DF2's vibrations. The atoms condense by their elements' measured enthalpies of sublimation (CRC Handbook, 2000), and a compound forms from its elements in rev-vdW-DF2. It has no spin–orbit coupling, whose lowering of a heavy atom would put deposition further downhill. No rate or simulation uses it. Against the tabulated enthalpies of 12 reductions of gaseous halides and oxides by H₂, the mean absolute error was 0.46 eV (20% of the mean size) in ωB97M-V, 0.55 (23%) in ωB97M(2) and 0.35 (15%) in CCSD(T). So ωB97M-V missed our pass mark (0.5 eV and 15%). On the 26 reactions by which the slabs' methods were checked, the mean absolute error was 0.72 eV (21% of the mean size) in ωB97M-V, 0.85 (25%) in ωB97M(2) and 0.32 (9.4%) in CCSD(T). On the 3 that burn ligands, the mean absolute error was 1.68 eV (2.7% of the mean size) in ωB97M-V, 1.68 (2.7%) in ωB97M(2) and 0.32 (2.1%) in CCSD(T) (on the 1 that gave a value). No scored case had Rh or Ir.", "enthalpy_at_25_°C_eV": {"CCSD(T)": -51.52, "ωB97M-V": -55.86, "ωB97M(2)": -54.92}}}, "doses": [{"dose": "Rh(acac)(CO)2", "sum": "Rh(acac)(CO)2(g) + 15/2 O* → Rh(s) + 4 CO2(g) + 7/2 H2O(g) + 3 C*", "steps": [{"step": "Rh(acac)(CO)2(g) → Rh(acac)(CO)2*", "rev-vdW-DF2": [-4.12, 0.0, 3.7, 3.7, 3.6], "r²SCAN+rVV10": [-4.77, 0.0, 3.7, 3.7, 3.6], "optB88-vdW": [-4.07, 0.0, 3.7, 3.7, 3.6], "RPBE": [-1.68, 0.0, 3.7, 3.7, 3.6]}, {"step": "Rh(acac)(CO)2* → Rh(CO)2* + acac*", "rev-vdW-DF2": [-0.29, 0.33, 9.1, 9.7, 10.1], "r²SCAN+rVV10": [-0.34, 0.34, 9.0, 9.6, 10.0], "optB88-vdW": [-0.22, 0.36, 8.8, 9.4, 9.9], "RPBE": [-0.38, 0.39, 8.5, 9.2, 9.7], "bonds_at_the_saddle": "Rh–O 2.88 Å", "log10_prefactor": 12.6}, {"step": "acac* → CH3C(O)CHC(CH2)O* + H*", "rev-vdW-DF2": [-0.22, 0.56, 7.7, 8.5, 9.0], "r²SCAN+rVV10": [-0.31, 0.52, 8.1, 8.8, 9.3], "optB88-vdW": [-0.15, 0.68, 6.4, 7.4, 8.2], "RPBE": [0.04, 0.82, 4.9, 6.2, 7.1], "bonds_at_the_saddle": "C–H 1.45 Å", "log10_prefactor": 13.4}, {"step": "CH3C(O)CHC(CH2)O* → CH2C(O)CHC(CH2)O* + H*", "rev-vdW-DF2": [-0.23, 0.53, 8.3, 9.0, 9.6], "r²SCAN+rVV10": [-0.37, 0.48, 8.8, 9.4, 9.9], "optB88-vdW": [-0.19, 0.59, 7.7, 8.5, 9.2], "RPBE": [0.18, 0.84, 5.0, 6.4, 7.3], "bonds_at_the_saddle": "C–H 1.42 Å", "log10_prefactor": 13.7}, {"step": "CH2C(O)CHC(CH2)O* → CH2C(O)CHC(CH)O* + H*", "rev-vdW-DF2": [-0.08, 0.58, 8.1, 9.0, 9.6], "r²SCAN+rVV10": [-0.18, 0.55, 8.4, 9.3, 9.8], "optB88-vdW": [0.03, 0.69, 6.9, 8.0, 8.8], "RPBE": [0.11, 0.78, 6.0, 7.3, 8.1], "bonds_at_the_saddle": "C–H 1.61 Å", "log10_prefactor": 14.1}, {"step": "CH2C(O)CHC(CH)O* → CH2C(O)CHC(C)O* + H*", "rev-vdW-DF2": [-0.25, 0.59, 8.3, 9.2, 9.8], "r²SCAN+rVV10": [-0.29, 0.62, 8.0, 9.0, 9.6], "optB88-vdW": [-0.18, 0.69, 7.2, 8.3, 9.1], "RPBE": [-0.32, 0.57, 8.6, 9.4, 10.0], "bonds_at_the_saddle": "C–H 1.46 Å", "log10_prefactor": 14.4}, {"step": "CH2C(O)CHC(C)O* → CHC(O)CHC(C)O* + H*", "rev-vdW-DF2": [0.17, 0.86, 5.3, 6.6, 7.6], "r²SCAN+rVV10": [0.09, 0.85, 5.4, 6.7, 7.7], "optB88-vdW": [0.29, 0.99, 4.0, 5.6, 6.7], "RPBE": [0.39, 1.09, 2.9, 4.7, 6.0], "bonds_at_the_saddle": "C–H 1.61 Å", "log10_prefactor": 14.2}, {"step": "CHC(O)CHC(C)O* → CC(O)CHC(C)O* + H*", "rev-vdW-DF2": [-0.59, 0.54, 9.0, 9.8, 10.4], "r²SCAN+rVV10": [-0.66, 0.52, 9.1, 9.9, 10.4], "optB88-vdW": [-0.49, 0.62, 8.1, 9.0, 9.7], "RPBE": [-0.63, 0.51, 9.3, 10.0, 10.6], "bonds_at_the_saddle": "C–H 1.53 Å", "log10_prefactor": 14.5}, {"step": "CC(O)CHC(C)O* → CHC(C)O* + CCO*", "rev-vdW-DF2": [0.15, 1.38, 0.2, 2.7, 4.5], "r²SCAN+rVV10": [0.2, 1.6, -2.2, 0.8, 2.8], "optB88-vdW": [0.11, 1.29, 1.1, 3.5, 5.1], "RPBE": [-0.28, 1.0, 4.3, 6.1, 7.3], "bonds_at_the_saddle": "C–C 1.95 Å", "log10_prefactor": 14.8}, {"step": "Rh(CO)2* → Rh(CO)* + CO*", "rev-vdW-DF2": [-0.12, 0.19, 10.4, 10.7, 11.0], "r²SCAN+rVV10": [-0.1, 0.2, 10.3, 10.7, 10.9], "optB88-vdW": [-0.12, 0.18, 10.5, 10.9, 11.1], "RPBE": [-0.19, 0.2, 10.3, 10.7, 11.0], "bonds_at_the_saddle": "Rh–C 2.98 Å", "log10_prefactor": 12.4}, {"step": "CHC(C)O* → CCO* + CH*", "rev-vdW-DF2": [-0.44, 0.91, 4.3, 5.9, 7.1], "r²SCAN+rVV10": [-0.55, 0.96, 3.8, 5.5, 6.7], "optB88-vdW": [-0.31, 1.03, 3.0, 4.9, 6.2], "RPBE": [-0.28, 1.11, 2.2, 4.2, 5.6], "bonds_at_the_saddle": "C–C 1.88 Å", "log10_prefactor": 13.9}, {"step": "Rh(CO)* → Rh* + CO*", "rev-vdW-DF2": [-0.03, 0.23, 10.4, 10.9, 11.2], "r²SCAN+rVV10": [-0.03, 0.24, 10.4, 10.9, 11.2], "optB88-vdW": [-0.07, 0.19, 10.9, 11.3, 11.5], "RPBE": [-0.05, 0.16, 11.2, 11.5, 11.7], "bonds_at_the_saddle": "Rh–C 2.53 Å", "log10_prefactor": 12.9}, {"step": "CCO* → CO* + C*", "times": "2", "rev-vdW-DF2": [-0.96, 0.45, 8.7, 9.5, 10.1], "r²SCAN+rVV10": [-1.08, 0.47, 8.5, 9.4, 10.0], "optB88-vdW": [-0.93, 0.45, 8.7, 9.5, 10.1], "RPBE": [-1.0, 0.44, 8.8, 9.6, 10.2], "bonds_at_the_saddle": "C–C 1.90 Å", "log10_prefactor": 13.5}, {"step": "CH* → C* + H*", "rev-vdW-DF2": [-0.16, 0.72, 6.8, 7.9, 8.7], "r²SCAN+rVV10": [-0.24, 0.72, 6.8, 7.9, 8.7], "optB88-vdW": [-0.09, 0.81, 5.8, 7.1, 8.0], "RPBE": [-0.11, 0.77, 6.2, 7.5, 8.3], "bonds_at_the_saddle": "C–H 1.37 Å", "log10_prefactor": 14.2}, {"step": "Rh* → Rh(s)", "reaction_energy_eV": {"rev-vdW-DF2": -0.4, "r²SCAN+rVV10": -0.39, "optB88-vdW": -0.38, "RPBE": -0.34}}, {"step": "CO* + O* → CO2*", "times": "4", "rev-vdW-DF2": [0.62, 1.23, -1.0, 1.3, 2.9], "r²SCAN+rVV10": [0.47, 1.14, -0.1, 2.0, 3.5], "optB88-vdW": [0.7, 1.29, -1.7, 0.7, 2.4], "RPBE": [1.05, 1.63, -5.2, -2.2, -0.1], "bonds_at_the_saddle": "C–O 1.89 Å", "log10_prefactor": 12.1}, {"step": "CO2* → CO2(g)", "times": "4", "rev-vdW-DF2": [0.69, 0.69, 9.2, 10.5, 11.4], "r²SCAN+rVV10": [1.05, 1.05, 5.5, 7.4, 8.7], "optB88-vdW": [0.61, 0.61, 10.0, 11.2, 11.9], "RPBE": [-0.37, 0.0, 13.0, 13.1, 13.1], "log10_prefactor": 16.6}, {"step": "H* + O* → OH*", "times": "7", "rev-vdW-DF2": [-0.11, 0.82, 5.0, 6.4, 7.4], "r²SCAN+rVV10": [-0.13, 0.86, 4.5, 6.1, 7.1], "optB88-vdW": [-0.13, 0.88, 4.3, 5.9, 7.0], "RPBE": [-0.14, 0.95, 3.6, 5.3, 6.5], "bonds_at_the_saddle": "O–H 1.46 Å", "log10_prefactor": 13.6}, {"step": "2 OH* → H2O* + O*", "times": "7/2", "rev-vdW-DF2": [0.6, 0.68, 6.3, 7.4, 8.1], "r²SCAN+rVV10": [0.72, 0.75, 5.6, 6.7, 7.6], "optB88-vdW": [0.62, 0.68, 6.3, 7.3, 8.1], "RPBE": [0.54, 0.8, 5.0, 6.3, 7.2], "bonds_at_the_saddle": "O–H 1.30 Å, H–O 1.16 Å", "log10_prefactor": 13.3}, {"step": "H2O* → H2O(g)", "times": "7/2", "rev-vdW-DF2": [0.65, 0.65, 8.3, 9.4, 10.0], "r²SCAN+rVV10": [0.8, 0.8, 6.8, 8.1, 8.9], "optB88-vdW": [0.65, 0.65, 8.3, 9.3, 10.0], "RPBE": [0.23, 0.23, 12.8, 13.0, 13.1], "log10_prefactor": 15.1}]}, {"dose": "O3", "sum": "27/2 O3(g) + 3 C* → 3 CO2(g) + 27/2 O2(g) + 15/2 O*", "steps": [{"step": "O3(g) → O3*", "times": "27/2", "rev-vdW-DF2": [-3.05, 0.0, 5.1, 5.0, 5.0], "r²SCAN+rVV10": [-3.37, 0.0, 5.1, 5.0, 5.0], "optB88-vdW": [-3.12, 0.0, 5.1, 5.0, 5.0], "RPBE": [-2.37, 0.0, 5.1, 5.0, 5.0]}, {"step": "O3* → O2* + O*, with no saddle by assumption", "times": "27/2", "note": "Many starts of O3* fell apart as they relaxed on the learned potential PET-MAD, so the simulation lets it split and rejoin with no saddle, beside any path that has one. DFT didn't test that.", "reaction_energy_eV": {"rev-vdW-DF2": -2.81, "r²SCAN+rVV10": -2.96, "optB88-vdW": -2.83, "RPBE": -2.73}}, {"step": "O2* → O2(g)", "times": "27/2", "rev-vdW-DF2": [2.22, 2.22, -6.6, -2.6, 0.2], "r²SCAN+rVV10": [2.15, 2.15, -5.9, -2.0, 0.7], "optB88-vdW": [2.24, 2.24, -6.9, -2.8, 0.0], "RPBE": [1.64, 1.64, -0.4, 2.5, 4.5], "log10_prefactor": 16.9}, {"step": "C* + O* → CO*", "times": "3", "rev-vdW-DF2": [-0.45, 1.25, -0.7, 1.6, 3.3], "r²SCAN+rVV10": [-0.34, 1.33, -1.5, 1.0, 2.7], "optB88-vdW": [-0.59, 1.19, 0.0, 2.2, 3.7], "RPBE": [-0.75, 1.32, -1.4, 1.0, 2.8], "bonds_at_the_saddle": "C–O 2.04 Å", "log10_prefactor": 12.7}, {"step": "CO* + O* → CO2*", "times": "3", "values": "as above"}, {"step": "CO2* → CO2(g)", "times": "3", "values": "as above"}]}]}, "competing_reactions": {"fastest_steps_of_each_reactant_and_ligand": {"Rh(acac)(CO)2*": [{"step": "Rh(acac)(CO)2* → Rh(acac)(CO)* + CO*", "rev-vdW-DF2": [-0.26, 0.12, 11.9, 12.1, 12.2], "r²SCAN+rVV10": [-0.26, 0.13, 11.8, 12.0, 12.2], "optB88-vdW": [-0.25, 0.11, 12.0, 12.2, 12.3], "RPBE": [-0.38, 0.07, 12.3, 12.5, 12.6], "bonds_at_the_saddle": "Rh–C 2.44 Å", "log10_prefactor": 13.1}, {"step": "Rh(acac)(CO)2* → Rh(CO)2* + acac*", "values": "as above"}, {"step": "Rh(acac)(CO)2* → Rh(CH3C(O)CHC(CH2)O)(CO)2* + H*", "rev-vdW-DF2": [-0.28, 0.53, 8.1, 8.8, 9.3], "r²SCAN+rVV10": [-0.4, 0.47, 8.7, 9.3, 9.8], "optB88-vdW": [-0.18, 0.67, 6.5, 7.5, 8.2], "RPBE": [0.03, 0.84, 4.7, 6.0, 7.0], "bonds_at_the_saddle": "C–H 1.47 Å", "log10_prefactor": 13.4}, {"step": "Rh(acac)(CO)2* → Rh(acac)(CO)2(g)", "rev-vdW-DF2": [4.12, 4.12, -25.6, -18.0, -12.7], "r²SCAN+rVV10": [4.77, 4.77, -32.5, -23.7, -17.5], "optB88-vdW": [4.07, 4.07, -25.2, -17.6, -12.3], "RPBE": [1.68, 1.68, 0.3, 3.4, 5.6], "log10_prefactor": 18.2}], "O3*": [{"step": "O3* → O2* + O*", "note": "Its lowest proposed path had no saddle. Any further barrier is the height of a pose on that path over the lowest one.", "rev-vdW-DF2": [-2.81, 0.03, 11.3, 11.3, 11.4], "r²SCAN+rVV10": [-2.96, 0.0, 13.0, 13.1, 12.9], "optB88-vdW": [-2.83, 0.03, 11.2, 11.3, 11.3], "RPBE": [-2.73, 0.51, 6.2, 7.2, 7.8], "log10_prefactor": 11.6}, {"step": "O3* → O3(g)", "rev-vdW-DF2": [3.05, 3.05, -16.2, -10.7, -6.8], "r²SCAN+rVV10": [3.37, 3.37, -19.6, -13.5, -9.2], "optB88-vdW": [3.12, 3.12, -17.0, -11.4, -7.4], "RPBE": [2.37, 2.37, -9.0, -4.7, -1.8], "log10_prefactor": 16.1}], "acac*": [{"step": "acac* → CH3C(O)CHC(CH2)O* + H*", "values": "as above"}, {"step": "acac* + O* → CH3C(O)CHC(CH2)O* + OH*", "rev-vdW-DF2": [-0.33, 0.9, 3.1, 4.5, 5.5], "r²SCAN+rVV10": [-0.44, 0.91, 3.0, 4.4, 5.5], "optB88-vdW": [-0.28, 0.94, 2.7, 4.2, 5.2], "RPBE": [-0.1, 1.2, -0.2, 1.8, 3.3], "bonds_at_the_saddle": "C–H 1.47 Å, H–O 1.16 Å", "log10_prefactor": 12.4}], "CO*": [{"step": "CO* → C* + O*", "rev-vdW-DF2": [0.45, 1.7, -5.8, -2.8, -0.6], "r²SCAN+rVV10": [0.34, 1.67, -5.5, -2.5, -0.4], "optB88-vdW": [0.59, 1.78, -6.7, -3.5, -1.2], "RPBE": [0.75, 2.07, -9.8, -6.0, -3.4], "bonds_at_the_saddle": "C–O 2.04 Å", "log10_prefactor": 12.2}, {"step": "CO* → CO(g)", "rev-vdW-DF2": [2.17, 2.17, -6.7, -2.8, -0.1], "r²SCAN+rVV10": [2.37, 2.37, -8.8, -4.5, -1.6], "optB88-vdW": [2.11, 2.11, -6.1, -2.3, 0.3], "RPBE": [1.76, 1.76, -2.3, 0.9, 3.0], "log10_prefactor": 16.3}]}, "the_precursor_alone": {"about": "One dose and purge of the precursor on the clean face at 400 °C, in rev-vdW-DF2's simulation.", "gases_given_off_less_taken_up_per_nm2": {"CO(g)": 15, "H2(g)": 14, "Rh(acac)(CO)2(g)": -3.9}, "left_on_each_nm2": {"C2*": 4.2, "C*": 3.1}, "one_of_its_routes": "Rh(acac)(CO)2(g) → Rh(s) + 4 CO(g) + 7/2 H2(g) + 3/2 C2*", "steps": [{"step": "Rh(acac)(CO)2(g) → Rh(acac)(CO)2*", "values": "as above"}, {"step": "Rh(acac)(CO)2* → Rh(CO)2* + acac*", "values": "as above"}, {"step": "acac* → CH3C(O)CHC(CH2)O* + H*", "values": "as above"}, {"step": "CH3C(O)CHC(CH2)O* → CH2C(O)CHC(CH2)O* + H*", "values": "as above"}, {"step": "CH2C(O)CHC(CH2)O* → CH2C(O)CHC(CH)O* + H*", "values": "as above"}, {"step": "CH2C(O)CHC(CH)O* → CH2C(O)CHC(C)O* + H*", "values": "as above"}, {"step": "CH2C(O)CHC(C)O* → CHC(O)CHC(C)O* + H*", "values": "as above"}, {"step": "CHC(O)CHC(C)O* → CC(O)CHC(C)O* + H*", "values": "as above"}, {"step": "CC(O)CHC(C)O* → CHC(C)O* + CCO*", "values": "as above"}, {"step": "Rh(CO)2* → Rh(CO)* + CO*", "values": "as above"}, {"step": "CHC(C)O* → CCO* + CH*", "values": "as above"}, {"step": "Rh(CO)* → Rh* + CO*", "values": "as above"}, {"step": "CCO* → CO* + C*", "times": "2", "values": "as above"}, {"step": "CO* → CO(g)", "times": "4", "values": "as above"}, {"step": "CH* → C* + H*", "values": "as above"}, {"step": "2 C* → C2*", "times": "3/2", "rev-vdW-DF2": [0.57, 2.02, -8.1, -4.4, -1.8], "r²SCAN+rVV10": [0.72, 2.25, -10.6, -6.4, -3.5], "optB88-vdW": [0.42, 1.91, -7.0, -3.4, -1.0], "RPBE": [0.5, 1.9, -6.9, -3.4, -0.9], "bonds_at_the_saddle": "C–C 1.93 Å", "log10_prefactor": 13.3}, {"step": "2 H* → H2*, with no saddle by assumption", "times": "7/2", "note": "Many starts of H2* fell apart as they relaxed on the learned potential PET-MAD, so the simulation lets it split and rejoin with no saddle, beside any path that has one. DFT didn't test that.", "reaction_energy_eV": {"rev-vdW-DF2": 0.54, "r²SCAN+rVV10": 0.6, "optB88-vdW": 0.52, "RPBE": 0.48}}, {"step": "H2* → H2(g)", "times": "7/2", "rev-vdW-DF2": [0.59, 0.59, 8.3, 9.3, 10.0], "r²SCAN+rVV10": [0.75, 0.75, 6.5, 7.8, 8.7], "optB88-vdW": [0.52, 0.52, 9.0, 9.8, 10.4], "RPBE": [0.38, 0.38, 10.5, 11.1, 11.5], "log10_prefactor": 14.4}, {"step": "Rh* → Rh(s)", "values": "as above"}]}, "by_thermodynamics": {"about": "Each reactant's most favourable overall reaction by itself or with the film, whatever its rate, among the calculated solids and this network's gases, by rev-vdW-DF2's free energy at 300 °C.", "Rh(acac)(CO)2": {"reaction": "Rh(acac)(CO)2(g) → Rh(s) + 13/4 C(s) + 2 CO2(g) + 7/4 CH4(g)", "electronic energy, and free energy at 200, 300 and 400 °C with each gas at 1 bar, in eV": {"rev-vdW-DF2": [-2.56, -4.16, -4.47, -4.76], "r²SCAN+rVV10": [-2.56, -4.16, -4.46, -4.75], "optB88-vdW": [-2.48, -4.07, -4.38, -4.67], "RPBE": [-2.2, -3.8, -4.1, -4.4]}, "agreement": "The functionals agree on the sign at 300 °C, where they differ by up to 0.37 eV, or 9% of its mean size."}, "O3": {"reaction": "3/2 Rh(s) + O3(g) → 3/2 RhO2(s)", "electronic energy, and free energy at 200, 300 and 400 °C with each gas at 1 bar, in eV": {"rev-vdW-DF2": [-5.55, -4.43, -4.21, -3.99], "r²SCAN+rVV10": [-6.35, -5.22, -5.01, -4.79], "optB88-vdW": [-5.94, -4.82, -4.6, -4.38], "RPBE": [-4.22, -3.1, -2.88, -2.67]}, "agreement": "The functionals agree on the sign at 300 °C, where they differ by up to 2.13 eV, or 51% of its mean size."}}, "decomposition_in_the_gas": {"method": "Single points in Gaussian bases in our DFT code, on PBE0-D3(BJ) structures, for the single steps that a search with the learned potential OrbMol-v2 found likeliest. Saddles have transition-state theory's rates, and bonds that break without one a ceiling, from rejoining at every collision. The rates are for 10 Pa of the vapour in 100 Pa of N2, and are forward ones alone, so less is lost where the products rejoin. Surfaces, chains and routes of several steps aren't counted, and can be far faster. Against 5 measured rates of silanes' and aluminium alkyls' eliminations at high pressure, the rates were off by a mean factor of 18.1 in ωB97M-V, 19.8 in PBE0-D3(BJ) and 86.0 in r²SCAN-D4. As free-energy barriers, in ωB97M-V, 8 differences between them of over 0.2 eV (0.68 on average) were 29% off, and 100% had the right sign. So ωB97M-V missed our pass mark (tenfold, with differences under 50% off and 85% right in sign). No transition metal's rate was checked, nor the slowing at low pressure. These rates aren't in the simulation.", "Rh(acac)(CO)2": {"no_result": "It isn't given here."}, "O3": {"fastest_at_400_°C": "O3 → O2 + O", "log10 of a ceiling on the calculated channels' forward rate per second at 200, 300 and 400 °C": {"ωB97M-V": [0.5, 1.8, 2.7], "PBE0-D3(BJ)": [0.5, 1.8, 2.7], "r²SCAN-D4": [-1.4, 0.2, 1.4], "ωB97M(2)": [0.3, 1.6, 2.5], "CCSD(T)": [-1.6, 0.1, 1.3]}}}}, "simulated_growth": {"about": "Simulated every 25 °C. Growth is the metal's atoms a nm² in the last cycle, and counts from 0.15. It's unlimited, as in chemical vapour deposition, if it's over 30 or if a dose of the precursor by itself still deposits over a quarter as much after 200 to 1,900 s of it, on the shared steps, which lack any traps or routes that this cycle's add. That deposit may then still be changing, by tenfold or more. What one reactant deposits otherwise is named at about that share, and etching is a net loss of the metal. Such rates assume an endless supply of gas. Self-limited growth needn't be saturated, since the cycle may clear the residues that stop a reactant by itself. A window is where growth is self-limited, the metal's share of the deposit is within 9 at.% of the film's, the precursor doesn't go on depositing with its residues, and no foreign solid is named. One is named only if it's favoured at the end of every dose (in unlimited growth, of the precursor's), among the elements and the incomplete set of compounds, nearly all binary, that were calculated. The face also has to hold over one atom a nm² of each of its foreign elements, even if only in whole ligands, so a solid may be favoured within a window too. Of several, the one that gains most for each of its atoms is named, though another may be more stable. All four functionals put every checked deposition from a halide, a carbonyl or RuO4 too far uphill, by about half of its enthalpy's mean size, so a lack of growth, or etching, may be false even where they agree.", "doubt": "In the model all sites are alike, and each fragment and top has the best place that was found, so on this face every site can act as the step's edge, and the terraces have no paths of their own. As the precursor lands, a ligand already lets go of much of its hold on the metal, so its binding includes that, and its first barriers aren't those of the whole molecule. Whether a search finds such a form is partly chance, and can make similar precursors' binding differ by over 2 eV. The precursor's carbon has no sink in the model's main runs, so any that stays shuts the face, and limits the growth by assumption. A lack of deposition by the precursor alone, or a window's upper end, is therefore no sign that it's stable. In the other limit, if its carbon can also become graphite with no barrier, which may be too easy, the precursor alone first goes on depositing at 125 °C in rev-vdW-DF2. Only bare C atoms and chains become graphite, so any other fragments can jam the face, and delay that by over 100 K. RhO2 leaves as fast as its vapour pressure in the model allows at 375 to 650 °C in RPBE. That rate is an upper bound, and the pressure can be several powers of ten off, so any etching, onset or end of growth there is unsure. In rev-vdW-DF2 at 50 to 200 and 325 to 650 °C the cycles leave over 1.5 units of adsorbed oxide on each nm². It's crowded by its footprint, a rough rule on which the growth can depend strongly. Near or below the simulated amounts of C* and O*, DFT's layers rebuild the face or react, so their saturation is unsure, and a real face may go on reacting.", "rev-vdW-DF2": {"outcomes": {"50 °C": "no growth of Rh, with solid RhO2 favoured", "75 to 650 °C": "self-limited growth"}, "°C": [100, 150, 200, 250, 300, 350, 400], "Rh in a cycle": [2.6, 3.6, 4.2, 4.5, 4.5, 4.2, 4.6], "Rh from the precursor alone, with no sink for its carbon": [0.0072, 0, 0, 0, 0, 0, 0], "Rh from the precursor alone, if its residues can form solids, and its carbon graphite, with no barrier": [0.021, 5.1, 26, 460, 5600, 45000, 130000], "C left in broken ligands by its first dose": [9.9, 13, 11, 11, 11, 11, 12], "at_50_°C_where_the_cycles_give_no_growth": {"left_on_each_nm2": {"O*": 5.0, "CHC(C)O*": 4.5, "RhO2*": 3.5, "CH3C(O)O*": 1.4}, "most_limiting_step": "None was found within a few cycles, but making CHC(C)O* → CCO* + CH* ten times faster both ways helps later. Over the last 20 of 200 more cycles the mean growth is 0.00046 with that haste, and 5.5e-05 without. No other step was followed so long."}}, "r²SCAN+rVV10": {"outcomes": {"50 to 100 °C": "no growth of Rh, with solid RhO2 favoured", "125 °C": "no growth of Rh, with solid Rh2O3 favoured", "150 to 650 °C": "self-limited growth"}, "°C": [100, 150, 200, 250, 300, 350, 400], "Rh in a cycle": [0, 2.8, 4.4, 4.7, 4.8, 4.8, 5.0], "Rh from the precursor alone, with no sink for its carbon": [0.0054, 0, 0, 0, 0.0071, 0, 0], "Rh from the precursor alone, if its residues can form solids, and its carbon graphite, with no barrier": [0.01, 0.39, 6.6, 37, 480, 4700, 33000], "still_changing_in_the_last_cycle": "100 °C", "C left in broken ligands by its first dose": [12, 12, 13, 11, 11, 11, 12], "at_125_°C_where_the_cycles_give_no_growth": {"left_on_each_nm2": {"O*": 22, "CHC(C)O*": 5.9, "RhO2*": 0.062}, "most_limiting_step": "CC(O)CHC(C)O* → CHC(C)O* + CCO*, in the dose and purge of O3. Its barrier on the bare face is 1.60 eV. Made ten times faster both ways, it raises the growth a few cycles later from 0.02 to 2.4, the most of 24 tried that pile up no residue. Over the last 20 of 200 more cycles the mean growth is 2.4 with that haste, and 0.02 without."}}, "optB88-vdW": {"outcomes": {"50 °C": "no growth of Rh, with solid RhO2 favoured", "75 to 650 °C": "self-limited growth"}, "°C": [100, 150, 200, 250, 300, 350, 400], "Rh in a cycle": [2.6, 4.6, 4.9, 5.2, 5.3, 5.2, 5.5], "Rh from the precursor alone, with no sink for its carbon": [0, 0, 0, 0, 0, 0, 0], "Rh from the precursor alone, if its residues can form solids, and its carbon graphite, with no barrier": [0, 6.0, 7.6, 58, 850, 9100, 89000], "C left in broken ligands by its first dose": [10, 15, 14, 11, 11, 12, 13], "at_50_°C_where_the_cycles_give_no_growth": {"left_on_each_nm2": {"CHC(C)O*": 5.3, "RhO2*": 4.2, "O*": 1.1, "CH3C(O)O*": 0.61}, "most_limiting_step": "None was found within a few cycles, but making CHC(C)O* → CCO* + CH* ten times faster both ways helps later. Over the last 20 of 200 more cycles the mean growth is 8.1e-06 with that haste, and 1.4e-06 without. No other step was followed so long."}}, "RPBE": {"outcomes": {"50 °C": "no growth of Rh, with solid RhO2 favoured", "75 to 400 °C": "self-limited growth", "425 to 650 °C": "etching"}, "°C": [100, 150, 200, 250, 300, 350, 400], "Rh in a cycle": [1.4, 4.7, 4.8, 5.5, 5.5, 5.5, 2.3], "Rh from the precursor alone, with no sink for its carbon": [0, 0, 0, 0, 0, 0, 0], "Rh from the precursor alone, if its residues can form solids, and its carbon graphite, with no barrier": [0.082, 5.4, 64, 900, 6900, 34000, 100000], "C left in broken ligands by its first dose": [6.0, 13, 11, 9.6, 9.4, 9.3, 8.9], "at_50_°C_where_the_cycles_give_no_growth": {"left_on_each_nm2": {"RhO2*": 4.3, "CHC(C)O*": 3.5, "RhO(acac)*": 0.68, "O*": 0.59}, "most_limiting_step": "CHC(C)O* → CCO* + CH*, in the dose and purge of O3. Its barrier on the bare face is 1.11 eV. Made ten times faster both ways, it raises the growth a few cycles later from 1.6e-05 to 0.0001, the most of 1 tried that pile up no residue. Over the last 20 of 200 more cycles the mean growth is 0.00018 with that haste, and 1.6e-05 without."}}, "rev-vdW-DF2, if every adsorbate crowds every other": {"50 to 375 °C": "no growth of Rh, with solid RhO2 favoured", "400 to 650 °C": "self-limited growth"}}, "one_simulated_cycle": {"about": "Cycle 4 of rev-vdW-DF2's simulation at 250 °C, on each nm². Only the largest amounts are given.", "doses": [{"dose": "Rh(acac)(CO)2", "gases_given_off_less_taken_up": {"CO(g)": 14, "H2O(g)": 11, "CO2(g)": 6.8, "H2(g)": 4.6, "Rh(acac)(CO)2(g)": -4.5}, "left_after_its_purge": {"C*": 10, "C2*": 0.16}}, {"dose": "O3", "gases_given_off_less_taken_up": {"O2(g)": 80000, "O3(g)": -53000, "CO2(g)": 10, "CO(g)": 0.0075}, "left_after_its_purge": {"O*": 20, "RhO2*": 0.46}}]}, "simulated_window_up_to_400_°C": {"rev-vdW-DF2": "75 to 400 °C", "r²SCAN+rVV10": "150 to 400 °C", "optB88-vdW": "75 to 400 °C", "RPBE": "75 to 400 °C", "agreement": "All have one, and share 150 to 400 °C.", "rev-vdW-DF2, if every adsorbate crowds every other": "400 °C", "what the precursor's own deposition leaves of each window if its carbon can also become graphite with no barrier": {"rev-vdW-DF2": "75 to 100 °C", "r²SCAN+rVV10": "150 °C", "optB88-vdW": "75 to 125 °C", "RPBE": "75 to 100 °C"}, "caveat": "Within rev-vdW-DF2's window, a long dose of the precursor by itself favours solid C. It might go on decomposing on that solid, which the model can't show, so a real window may end far lower.", "solids_within_a_cycle": "At 250 °C rev-vdW-DF2 favours solid C after Rh(acac)(CO)2, by 1.07 eV an atom; and RhO2 after O3, by 1.06 eV an atom. The model keeps such atoms on top, for another dose to remove, so a real film may be less pure, or that solid."}}